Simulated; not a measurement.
{"formula": "Tl3Co(NO2)6", "space_group": "Fm-3", "property": "phonon spectrum", "method": {"name": "harmonic phonons by finite displacements in r²SCAN+U", "program": "The DFT code for the forces and phonopy 4.13 for the interpolation, with our own scripts for the force constants and sums", "known_error": "In our tests of r²SCAN on insulators without moments, the highest optical frequency at Γ, without any longitudinal shift, was typically 1.3% from the measured one (91 crystals) and the entropy at 298 K 1.2% (62), with nine in ten within about 6 and 4%, but one soft polar mode was 30% too low."}, "notes": ["The force constants are from frozen waves at 3 distinct wavevectors, on a superlattice that is at least 15 Å across.", "The LO–TO splitting is from Born charges and ε∞ found by perturbation theory with r²SCAN+U.", "The optical frequencies at Γ are without the shift of the longitudinal modes.", "The sums over the modes are given whether or not the crystal survives to each temperature, and leave out anharmonicity and thermal expansion.", "An instability between the calculated wavevectors could be missed, as could a weak one to a uniform strain.", "The Debye temperature is that of a Debye spectrum with the same mean frequency, and can lie far from the usual one, which rests on the sound waves.", "The dispersion's lines are in the reciprocal axes of the conventional cell, and run from Γ up to the wave that doubles the primitive cell. A point with * is interpolated, which is least sure for the lowest branches, and can make a real mode imaginary. At ζ = 0 the longitudinal modes have their shift for that direction.", "The vibrations are calculated without spin–orbit coupling, which can shift them with such heavy atoms.", "The remaining notes are on the crystal's structure and ground state.", "In a compound of low-spin Fe, Co or Ni without moments, the gap in r²SCAN+U can be too wide as well as too narrow.", "With spin–orbit coupling a gap in r²SCAN+U is usually too narrow, so it needn't be nearer the real one than the gap without."], "values": {"has_imaginary_modes": false, "highest_frequency_cm-1": 1441, "optical_frequencies_at_gamma_cm-1": [27, 27, 27, 34, 34, 34, 67, 67, 67, 73, 73, 73, 93, 93, 120, 120, 120, 128, 128, 128, 163, 163, 163, 180, 185, 185, 185, 268, 268, 275, 275, 275, 299, 299, 299, 302, 419, 419, 419, 545, 545, 545, 640, 640, 640, 829, 829, 834, 834, 834, 846, 1342, 1342, 1351, 1351, 1351, 1394, 1394, 1394, 1396, 1396, 1396, 1419], "highest_longitudinal_frequency_at_gamma_cm-1": 1431, "frequencies_at_zone_boundary_cm-1": {"X": [23, 24, 25, 29, 30, 32, 40, 48, 49, 63, 64, 67, 73, 74, 74, 89, 96, 109, 112, 128, 130, 135, 136, 142, 155, 158, 176, 181, 186, 188, 268, 272, 276, 283, 284, 296, 296, 300, 300, 419, 419, 420, 546, 546, 546, 640, 641, 641, 828, 832, 834, 835, 835, 845, 1340, 1347, 1350, 1353, 1355, 1387, 1392, 1399, 1406, 1418, 1420, 1441], "L": [26, 26, 27, 27, 33, 35, 52, 52, 59, 62, 62, 67, 67, 69, 79, 93, 93, 115, 115, 123, 131, 135, 135, 153, 159, 159, 172, 188, 188, 192, 261, 261, 287, 287, 294, 294, 296, 296, 298, 420, 420, 424, 545, 545, 545, 641, 641, 641, 826, 826, 836, 836, 839, 844, 1340, 1340, 1352, 1352, 1362, 1392, 1392, 1403, 1403, 1412, 1419, 1431]}, "dispersion_cm-1": {"(ζ, 0, 0)": {"ζ = 0": [0, 0, 0, 27, 27, 27, 34, 34, 46, 67, 67, 67, 73, 73, 93, 93, 98, 120, 120, 120, 128, 128, 128, 163, 163, 163, 180, 185, 185, 185, 268, 268, 275, 275, 285, 299, 299, 299, 302, 419, 419, 423, 545, 545, 545, 640, 640, 640, 829, 829, 834, 834, 837, 846, 1342, 1342, 1351, 1351, 1360, 1394, 1394, 1396, 1396, 1396, 1419, 1431], "ζ = 1/2*": [15, 17, 25, 28, 30, 34, 36, 40, 54, 64, 65, 67, 75, 75, 81, 91, 95, 114, 116, 122, 130, 132, 132, 156, 159, 160, 177, 184, 187, 188, 265, 269, 277, 281, 288, 296, 296, 300, 300, 419, 419, 422, 545, 545, 546, 640, 641, 641, 828, 828, 834, 834, 838, 845, 1341, 1343, 1351, 1352, 1359, 1388, 1394, 1396, 1404, 1408, 1418, 1436], "ζ = 1": [23, 24, 25, 29, 30, 32, 40, 48, 49, 63, 64, 67, 73, 74, 74, 89, 96, 109, 112, 128, 130, 135, 136, 142, 155, 158, 176, 181, 186, 188, 268, 272, 276, 283, 284, 296, 296, 300, 300, 419, 419, 420, 546, 546, 546, 640, 641, 641, 828, 832, 834, 835, 835, 845, 1340, 1347, 1350, 1353, 1355, 1387, 1392, 1399, 1406, 1418, 1420, 1441]}, "(ζ, ζ, 0)": {"ζ = 0": [0, 0, 0, 27, 27, 27, 34, 34, 46, 67, 67, 67, 73, 73, 93, 93, 98, 120, 120, 120, 128, 128, 128, 163, 163, 163, 180, 185, 185, 185, 268, 268, 275, 275, 285, 299, 299, 299, 302, 419, 419, 423, 545, 545, 545, 640, 640, 640, 829, 829, 834, 834, 837, 846, 1342, 1342, 1351, 1351, 1360, 1394, 1394, 1396, 1396, 1396, 1419, 1431], "ζ = 1/2*": [19, 25, 28, 28, 34, 38, 40, 53, 58, 60, 64, 65, 67, 75, 77, 92, 94, 115, 118, 118, 132, 134, 134, 150, 160, 164, 169, 187, 188, 190, 259, 268, 282, 286, 290, 296, 296, 298, 299, 419, 420, 423, 545, 545, 546, 641, 641, 641, 826, 828, 835, 836, 839, 845, 1340, 1341, 1352, 1352, 1360, 1391, 1395, 1397, 1403, 1418, 1419, 1431], "ζ = 1": [23, 24, 25, 29, 30, 32, 40, 48, 49, 63, 64, 67, 73, 74, 74, 89, 96, 109, 112, 128, 130, 135, 136, 142, 155, 158, 176, 181, 186, 188, 268, 272, 276, 283, 284, 296, 296, 300, 300, 419, 419, 420, 546, 546, 546, 640, 641, 641, 828, 832, 834, 835, 835, 845, 1340, 1347, 1350, 1353, 1355, 1387, 1392, 1399, 1406, 1418, 1420, 1441]}, "(ζ, ζ, ζ)": {"ζ = 0": [0, 0, 0, 27, 27, 27, 34, 34, 46, 67, 67, 67, 73, 73, 93, 93, 98, 120, 120, 120, 128, 128, 128, 163, 163, 163, 180, 185, 185, 185, 268, 268, 275, 275, 285, 299, 299, 299, 302, 419, 419, 423, 545, 545, 545, 640, 640, 640, 829, 829, 834, 834, 837, 846, 1342, 1342, 1351, 1351, 1360, 1394, 1394, 1396, 1396, 1396, 1419, 1431], "ζ = 1/4*": [20, 20, 27, 27, 28, 34, 41, 41, 47, 65, 65, 67, 71, 71, 91, 93, 93, 117, 117, 120, 130, 132, 132, 159, 161, 161, 176, 186, 186, 189, 263, 263, 282, 282, 287, 298, 298, 298, 301, 419, 419, 424, 545, 545, 545, 640, 640, 641, 827, 827, 835, 835, 838, 845, 1341, 1341, 1351, 1351, 1361, 1392, 1392, 1400, 1400, 1404, 1418, 1432], "ζ = 1/2": [26, 26, 27, 27, 33, 35, 52, 52, 59, 62, 62, 67, 67, 69, 79, 93, 93, 115, 115, 123, 131, 135, 135, 153, 159, 159, 172, 188, 188, 192, 261, 261, 287, 287, 294, 294, 296, 296, 298, 420, 420, 424, 545, 545, 545, 641, 641, 641, 826, 826, 836, 836, 839, 844, 1340, 1340, 1352, 1352, 1362, 1392, 1392, 1403, 1403, 1412, 1419, 1431]}}, "density_of_states": {"bin_width_cm-1": 100, "percent_of_modes": [26, 20, 13, 0, 5, 5, 5, 0, 9, 0, 0, 0, 0, 12, 6]}, "mean_frequency_cm-1": 483, "mean_frequency_by_element_cm-1": {"Tl": 39, "Co": 329, "N": 819, "O": 438}, "debye_temperature_of_the_mean_frequency_K": 926, "widest_gap_cm-1": 494, "branch_groups": [{"branches": 17, "range_cm-1": [0, 98], "kinetic_energy_percent": {"Tl": 53, "O": 37}}, {"branches": 13, "range_cm-1": [109, 192], "kinetic_energy_percent": {"O": 87}}, {"branches": 9, "range_cm-1": [259, 302], "kinetic_energy_percent": {"O": 77, "N": 19}}, {"branches": 3, "range_cm-1": [419, 424], "kinetic_energy_percent": {"Co": 46, "O": 39, "N": 15}}, {"branches": 3, "range_cm-1": [545, 546], "kinetic_energy_percent": {"N": 84, "O": 16}}, {"branches": 3, "range_cm-1": [640, 641], "kinetic_energy_percent": {"N": 79, "O": 12}}, {"branches": 6, "range_cm-1": [826, 846], "kinetic_energy_percent": {"O": 76, "N": 24}}, {"branches": 5, "range_cm-1": [1340, 1362], "kinetic_energy_percent": {"N": 51, "O": 49}}, {"branches": 7, "range_cm-1": [1387, 1441], "kinetic_energy_percent": {"N": 64, "O": 36}}], "zero_point_energy_meV_per_atom": 89.8, "vibrational_free_energy_meV_per_atom": {"50 K": 89, "100 K": 84, "200 K": 68, "298 K": 44, "600 K": -61, "1000 K": -251}, "vibrational_entropy_J_per_K_mol_atoms": {"50 K": 5.5, "100 K": 11.4, "200 K": 20.1, "298 K": 26.4, "600 K": 39.7, "1000 K": 51.1}, "isochoric_heat_capacity_J_per_K_mol_atoms": {"50 K": 6.6, "100 K": 10.5, "200 K": 14.6, "298 K": 16.9, "600 K": 21.1, "1000 K": 23.2}, "isochoric_specific_heat_at_298_K_J_per_g_K": 0.393, "mean_on_site_force_constant_N_per_m": {"Tl": 24, "Co": 489, "N": 754, "O": 367}, "rms_displacement_along_one_axis_at_298_K_Å": {"Tl": 0.195, "Co": 0.108, "N": 0.132, "O": 0.172}, "rms_displacement_along_one_axis_at_0_K_Å": {"Tl": 0.05, "Co": 0.041, "N": 0.059, "O": 0.078}}, "structure": {"cell": {"a": 10.713}, "sites": [["Tl", "4a", 0, 0, 0], ["Tl", "8c", 0.25, 0.25, 0.25], ["Co", "4b", 0.5, 0.5, 0.5], ["N", "24e", 0.3184, 0, 0], ["O", "48h", 0, 0.0999, 0.2607]], "relaxed_in": "r²SCAN+U (U = 2.3 eV on Co)", "starting_structure": "a calculated one from the Materials Cloud three-dimensional crystals database, as copied in the data set Massive Atomic Diversity"}, "ground_state": {"method": "r²SCAN+U", "program": "dft", "energy_above_hull_meV_per_atom": 97, "magnetic_order": "none"}, "notes_on_the_results": {"notes": ["The zone's boundary is listed only where a wave doubles the cell. The softest mode there has 99% of its kinetic energy on Tl, and moves the atoms mostly across the wavevector. Tl moves furthest."]}, "run_times": {"this_property": ["r²SCAN+U single point (22 atoms, 4×4×4 k-mesh): 13 s on 4 vCPUs (AMD EPYC).", "r²SCAN+U single point, 30 runs: from 10 s (22 atoms, 4×4×4 k-mesh) to 32 s (44 atoms, 32 k-points) on 16 vCPUs, summing to 11 min.", "r²SCAN+U DFPT permittivity and Born charges with their ground state (22 atoms, 4×4×4 k-mesh, further k-points of its own for the field's response): 39 s on 16 vCPUs (AMD EPYC).", "phonopy, phonon spectrum and thermal properties from given force constants (22 atoms): 5 s on 4 vCPUs (AMD EPYC).", "phonopy, phonon density of states from given force constants (22 atoms): 3 s on 4 vCPUs (AMD EPYC).", "phonopy, phonon dispersion from given force constants (22 atoms): 2 s on 4 vCPUs (AMD EPYC).", "Together these used 3.2 vCPU-hours."]}}